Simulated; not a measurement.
{"formula": "CrMn2Zn", "space_group": "Fm-3m", "property": "magnetocrystalline anisotropy and orbital moments", "method": {"name": "r²SCAN with spin–orbit coupling, by second variation with a local stand-in for r²SCAN's exchange–correlation kernel in the spins' response", "program": "dft", "known_error": "We haven't tested its orbital moments against measurements."}, "notes": ["In the calculated order, spins are opposed in all of the Cr–Mn pairs at 2.64 Å and in none of the Mn–Mn pairs at 3.05 Å. The real crystal's pattern can be another.", "Orbital moments are means over a site's atoms, within atomic spheres, in second variation, and positive where parallel to the atom's spin.", "The finest k-mesh has 729 points, with 44 empty bands and a smearing of 0.1 eV.", "The remaining notes are on the crystal's structure and ground state.", "r²SCAN can give a metal moments that are too large, or that the real one lacks, and can choose the wrong order.", "r²SCAN's large moments on Mn made several metals' volumes over 5% too large in our tests."], "caution": "The crystal's structure or ground state is in some doubt; see the notes after the results.", "values": {"anisotropy_constant_MJ_per_m3": null, "spin_magnetisation_T": 0.84, "orbital_moments_μB": {"spins along a": {"Cr": -0.018, "Mn": 0.002}}}, "structure": {"cell": {"a": 6.106}, "sites": [["Cr", "4a", 0, 0, 0], ["Mn", "8c", 0.25, 0.25, 0.25], ["Zn", "4b", 0.5, 0.5, 0.5]], "relaxed_in": "r²SCAN", "starting_structure": "a calculated one from the Alexandria database"}, "ground_state": {"method": "r²SCAN", "program": "dft", "energy_above_hull_meV_per_atom": 0, "magnetic_order": "ferrimagnetic"}, "notes_on_the_results": {"notes": ["Spin–orbit coupling is added to the collinear state by second variation. In r²SCAN the spin moments within atomic spheres are Cr −3.19, Mn 3.73 μB.", "The crystal and its order are cubic, so to second order in the coupling no direction is favoured. The fourth-order constant that is left isn't calculated. In a metal it is usually some hundredths of a MJ/m³, but can be much more where an atom has a large orbital moment.", "The remaining notes are on the crystal's structure and ground state.", "The crystal's relaxation moved far from the starting structure.", "The crystal's relaxation began in space group I4/mmm with 4 atoms in the primitive cell, and ended within 0.03 Å of the higher symmetry of space group Fm-3m."]}, "run_times": {"this_property": ["r²SCAN single point with force-theorem magnetic anisotropy (4 atoms, 9×9×9 k-mesh, spin-polarised): 29 s on 4 vCPUs (Intel Xeon)."]}}